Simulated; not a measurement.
{"reaction": "SiH3I → SiH2 + HI", "what": "Reductive elimination of H–I from iodosilane, in the gas", "about": "Each species is calculated as one uncharged molecule in vacuum, in its lowest form found, whatever its form in a real solid, liquid or vapour. Molecules are chosen to fill series, and some have never been made.", "series": ["Reductive elimination of H–I from MH3I, in the gas", "Reductive elimination of H–X from SiH3X, in the gas"], "method": {"program": "The DFT code, in Gaussian basis sets, with all electrons and scalar relativity (X2C).", "structures": "Shapes, conformers and spins were searched with the learned potential OrbMol-v2. The lowest few of each spin were then relaxed in PBE0-D3(BJ), which also gave the harmonic vibrations. That used x2c-TZVPPall on C and H, and the energies' basis on other atoms.", "energies": "Single points on those structures, each with a search for lower electronic states, in x2c-TZVPPall (quadruple zeta from K on) with added diffuse functions, and with no counterpoise correction. Open shells are unrestricted, and so is a singlet where that lowers it. Each species has the spin that is lowest in ωB97M-V, which is the main method. ωB97M(2) is a double hybrid.", "CCSD(T)": "On restricted Hartree–Fock orbitals, in x2c-TZVPPall, plus MP2's change on going to x2c-QZVPPall with added diffuse functions. Hf to Hg instead have cc-pwCVTZ-PP and cc-pwCVQZ-PP, with core potentials. The valence is correlated, with any shells just under it, and the rest is frozen. It isn't extrapolated to a complete basis.", "thermal_terms": "An ideal gas at 1 bar, of rigid rotors with PBE0-D3(BJ)'s unscaled harmonic vibrations. The entropy of modes under about 100 cm⁻¹ is damped by Grimme's formula. Only one conformer counts, so entropies and free energies of floppy molecules are rough. All the methods share these terms, and the spin–orbit shift.", "charges_and_bond_orders": "Intrinsic charges and spin populations come from the DFT code's own form of intrinsic atomic orbitals, and bond orders are Wiberg–Mayer indices in similar orbitals.", "spin_orbit_coupling": "Its shift is that of self-consistent two-component PBE0, in a triple-zeta basis with spin–orbit core potentials on heavy atoms. A light degenerate radical has its first-order lowering instead, and a free F, Cl or Br atom has its hydride's shift plus that lowering (an atom's from the DFT code's built-in PBE atom)."}, "check_against_measurements": "On 16 measured enthalpies of reductive elimination (of H2, CH4, SiH4 or a halogen, mostly from groups 13 and 14), ωB97M-V is off by a mean of 11 kJ/mol (3.7%), and passes the marks that were set beforehand. Its changes between like molecules are 14% off, and 16 of the 16 clear ones have the right sign. The other methods' mean errors are PBE0-D3(BJ) 2.6% on 17, r²SCAN-D4 5.1% on 17, ωB97M(2) 2.3%, CCSD(T) 2.1% on 17. Cases that the two ωB97M functionals were probably fitted to don't count for those.", "check_of_the_search": "Of 139 random reactions that were searched again, with 2.5 times the effort and other random starts, 0 of 263 species and 2 of 32 saddles came out over 4 kJ/mol lower. The largest fall in a barrier was 41 kJ/mol (13%). The reaction enthalpies moved by a mean of 0.1 kJ/mol (0.04%). That leaves out 1 whose repeat hadn't ended.", "products_less_reactants": {"enthalpy_at_298_K_kJ_per_mol": {"ωB97M-V": 296.2, "PBE0-D3(BJ)": 315.7, "r²SCAN-D4": 321.2, "ωB97M(2)": 303.0, "CCSD(T)": 297.9}, "agreement": "The 5 values agree on its sign. They span 25 kJ/mol, or 8% of ωB97M-V's.", "its_parts_kJ_per_mol": {"ωB97M-V electronic energy": 311.6, "spin–orbit shift": -0.3, "PBE0-D3(BJ) zero-point energy": -21.7, "heating to 298 K": 6.6}, "PBE0-D3(BJ)_entropy_at_298_K_J_per_mol_K": 143, "ωB97M-V_Gibbs_energy_at_1_bar_kJ_per_mol": {"298 K": 254, "500 K": 224, "700 K": 196}, "D3(BJ)_dispersion's_part_of_PBE0's_value_kJ_per_mol": 5.6}, "barrier": {"path": "One step, in the reactant's spin, in which a hydrogen moves from the centre to the ligand, which leaves. No other mechanism was searched, and one may be faster.", "search": "It's the lowest found in 16 tries with the learned potential OrbMol-v2, refined in PBE0-D3(BJ). It was followed downhill to both sides in PBE0-D3(BJ) too.", "check_against_measurements": "This reaction counts as unchecked, as the check had too few cases like it. A check on 9 measured activation energies (of β-hydride elimination from alkyls of B, Al and Ga, and of the decay of SiH4, Si2H6 and GeH4) missed its marks, as only 5 gave a saddle in PBE0. With ωB97M-V added for such saddles, 9 of the same cases give one, and ωB97M-V is off by a mean of 10 kJ/mol (6.3%), and most on Si2H6, whose saddle lies under its products. Its changes between like molecules are 83% off, and too few are clear for a verdict.", "notes": ["In enthalpy the saddle lies below the separate products, so parting those takes more than this barrier."], "from_the_separate_reactants_to_the_saddle_without_tunnelling": {"enthalpy_at_298_K_kJ_per_mol": {"ωB97M-V": 277.3, "PBE0-D3(BJ)": 280.9, "r²SCAN-D4": 287.9, "ωB97M(2)": 286.0, "CCSD(T)": 282.1}, "agreement": "The 5 values agree on its sign. They span 11 kJ/mol, or 4% of ωB97M-V's.", "its_parts_kJ_per_mol": {"ωB97M-V electronic energy": 290.2, "spin–orbit shift": -0.4, "PBE0-D3(BJ) zero-point energy": -14.9, "heating to 298 K": 2.4}, "PBE0-D3(BJ)_entropy_at_298_K_J_per_mol_K": 29, "ωB97M-V_Gibbs_energy_at_1_bar_kJ_per_mol": {"298 K": 269, "500 K": 263, "700 K": 257}, "D3(BJ)_dispersion's_part_of_PBE0's_value_kJ_per_mol": -1.0}, "saddle_in_PBE0-D3(BJ)": {"imaginary_wavenumber_cm⁻¹": 592, "breaking": [{"bond": "Si–H", "length_Å": 2.435, "order": 0.08}, {"bond": "Si–I", "length_Å": 2.965, "order": 0.44}], "forming": [{"bond": "I–H", "length_Å": 1.634, "order": 0.9}], "moving_hydrogen's_intrinsic_charge_e": 0.11, "centre's_intrinsic_charge_e": 0.03, "atoms_Å": "Si 0.000 0.000 0.000; H 0.537 -1.415 -0.146; H -0.332 0.511 2.357; H 1.284 0.654 -0.485; I 1.183 0.019 2.719"}}, "rates": {"method": "Transition-state theory for this one path, with no tunnelling or recrossing. It's capped where the step or its reverse would outrun the collisions of hard spheres 5 Å across. It's the forward rate alone, in the high-pressure limit, so a small molecule at a reactor's pressure can be far slower, and a surface far faster. The rates aren't checked against measurements, and an error of 10 kJ/mol changes one 8-fold at 300 °C. The methods share their entropies, whose error can be tenfold too, and isn't in the spread.", "200 °C": {"log10_of_the_rate_per_s": {"ωB97M-V": -16.1, "PBE0-D3(BJ)": -17.5, "r²SCAN-D4": -18.1, "ωB97M(2)": -17.1, "CCSD(T)": -16.6}, "spread_across_methods_in_powers_of_ten": 2.0, "in_ωB97M-V": {"set_by": "the saddle", "ΔH_kJ_per_mol": 278, "log10_of_the_prefactor_of_exp(−ΔH/RT)_per_s": 14.6}}, "300 °C": {"log10_of_the_rate_per_s": {"ωB97M-V": -10.7, "PBE0-D3(BJ)": -11.4, "r²SCAN-D4": -11.9, "ωB97M(2)": -11.5, "CCSD(T)": -11.1}, "spread_across_methods_in_powers_of_ten": 1.2, "in_ωB97M-V": {"set_by": "the saddle", "ΔH_kJ_per_mol": 278, "log10_of_the_prefactor_of_exp(−ΔH/RT)_per_s": 14.7}}, "400 °C": {"log10_of_the_rate_per_s": {"ωB97M-V": -6.9, "PBE0-D3(BJ)": -7.2, "r²SCAN-D4": -7.7, "ωB97M(2)": -7.5, "CCSD(T)": -7.2}, "spread_across_methods_in_powers_of_ten": 0.8, "in_ωB97M-V": {"set_by": "the saddle", "ΔH_kJ_per_mol": 278, "log10_of_the_prefactor_of_exp(−ΔH/RT)_per_s": 14.7}}}, "species": [{"species": "SiH3I", "name": "iodosilane", "formula": "H3ISi", "spin": "singlet", "starts_relaxed": {"by the learned potential": 16, "by DFT, until clearly higher": 3}, "in_PBE0-D3(BJ)": {"bonds_to_the_centre": [{"ligand": "H", "count": 3, "distances_Å": {"Si–H": 1.48}, "bond_order": 0.94, "relaxed_force_constant_N_per_m": 289, "ligand's_intrinsic_charge_e": -0.11}, {"ligand": "I", "count": 1, "distances_Å": {"Si–I": 2.44}, "bond_order": 1.01, "relaxed_force_constant_N_per_m": 189, "ligand's_intrinsic_charge_e": -0.18}], "angles_degrees": {"H–Si–H": [110], "H–Si–I": [108]}, "centre's_charge_e": {"intrinsic": 0.5, "Bader": 2.59}, "dipole_moment_D": 1.17, "highest_filled_level_eV": -7.75, "orbital_gap_eV": 6.81, "zero_point_energy_kJ_per_mol": 66.1, "entropy_at_298_K_J_per_mol_K": 271, "strongest_harmonic_infrared_bands_[cm⁻¹,km/mol]": [[364, 26], [898, 351], [939, 84], [2236, 64], [2254, 135]], "atoms_Å": "Si 0.000 0.000 0.000; H -0.075 -1.368 -0.560; H -1.355 0.510 0.305; H 0.696 0.907 -0.940; I 1.277 -0.087 2.078"}}, {"species": "SiH2", "name": "silylene", "formula": "H2Si", "spin": "singlet", "spins_tried": ["singlet", "triplet"], "starts_relaxed": {"by the learned potential": 14, "by DFT, until clearly higher": 6}, "in_PBE0-D3(BJ)": {"bonds_to_the_centre": [{"ligand": "H", "count": 2, "distances_Å": {"Si–H": 1.525}, "bond_order": 0.98, "relaxed_force_constant_N_per_m": 239, "ligand's_intrinsic_charge_e": -0.12}], "angles_degrees": {"H–Si–H": [91]}, "centre's_charge_e": {"intrinsic": 0.23, "Bader": 1.36}, "dipole_moment_D": 0.16, "highest_filled_level_eV": -6.89, "orbital_gap_eV": 3.77, "zero_point_energy_kJ_per_mol": 30.5, "entropy_at_298_K_J_per_mol_K": 208, "strongest_harmonic_infrared_bands_[cm⁻¹,km/mol]": [[1009, 74], [2042, 479]], "atoms_Å": "Si 0.000 0.000 0.000; H -1.239 -0.856 0.246; H 0.580 -1.053 -0.939"}}, {"species": "HI", "name": "hydrogen iodide", "formula": "HI", "smiles": "I", "spin": "singlet"}], "run_times": ["search over shapes, conformers and spins, with the learned potential OrbMol-v2, 3 runs (2 to 5 atoms): 10 to 13 s each on 4 vCPUs (AMD EPYC).", "PBE0-D3(BJ) relaxations and vibrations, in the DFT code, 3 runs (2 to 5 atoms): 9 to 55 s each on 4 vCPUs (AMD EPYC, Intel Xeon).", "single points in four functionals, with PBE0's charges and bond orders, in the DFT code, 4 runs (2 to 5 atoms): 8 to 54 s each on 4 vCPUs (AMD EPYC).", "PBE0 single points without and with spin–orbit coupling, in the DFT code, 4 runs (2 to 5 atoms): 3 to 8 s each on 4 vCPUs (AMD EPYC).", "CCSD(T) in a triple-zeta basis, and MP2 in a quadruple-zeta one, in the DFT code, 2 runs (5 atoms): 5 to 13 s each on 8 vCPUs (AMD EPYC).", "CCSD(T) in a triple-zeta basis, and MP2 in a quadruple-zeta one, in the DFT code, 2 runs (2 to 3 atoms): 3 to 5 s each on 4 vCPUs (AMD EPYC).", "search for the saddle point, with the learned potential OrbMol-v2 (5 atoms): 29 s on 4 vCPUs (Intel Xeon).", "PBE0-D3(BJ) saddle search and vibrations, in the DFT code (5 atoms): 114 s on 4 vCPUs (AMD EPYC)."]}